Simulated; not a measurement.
{"formula": "C15H18N2O", "space_group": "P-1", "property": "effective masses", "method": {"name": "r²SCAN+rVV10 without spin–orbit coupling or phonons, as the bare bands' conductivity masses, averaged over each edge's carriers at 300 K", "program": "The DFT code and BoltzTraP2 26.3.1"}, "notes": ["A carrier's mass is the harmonic mean over directions.", "The distance to the next band is the least at one k-point, among the states within 0.1 eV of the edge.", "A density-of-states mass gives the effective density of states at 300 K, and can lie under the conductivity mass where a band isn't parabolic.", "Values are capped at 50 mₑ. A heavier mass is only rough, and the interpolation's noise can make it far too light.", "Coordinates of k are in the reciprocal axes of the conventional cell.", "The remaining notes are on the crystal's structure and ground state.", "In a crystal of molecules, the gap in r²SCAN+rVV10 was typically 35 to 45% narrower than by G₀W₀ in our tests."], "values": {"electron_mass_mₑ": 3.9, "electron_masses_by_direction_mₑ": {"at 9° from a": 1.8, "at 15° from b": 4.5, "normal to the ab plane": "over 50"}, "electron_density_of_states_mass_mₑ": 4.0, "effective_density_of_conduction_states_at_300_K_per_cm3": 2e+20, "conduction_bottom_at": "zone-boundary point k = (0.5, 0, 0)", "distance_to_the_next_conduction_band_eV": 0.06, "hole_mass_mₑ": 12, "hole_masses_by_direction_mₑ": {"at 4° from the normal to the bc plane": 5.4, "at 2° from b": 14, "normal to the ab plane": "over 50"}, "hole_density_of_states_mass_mₑ": 7.6, "effective_density_of_valence_states_at_300_K_per_cm3": 5.3e+20, "valence_top_at": "zone-boundary point k = (0.5, 0.5, 0.5)", "distance_to_the_next_valence_band_eV": 0.04}, "structure": {"cell": {"a": 5.282, "b": 9.927, "c": 12.208, "alpha": 75.98, "beta": 85.28, "gamma": 83.85}, "sites": [["C", "2i", 0.0582, 0.0809, 0.2831], ["C", "2i", 0.0914, 0.3564, 0.1647], ["C", "2i", 0.0906, 0.721, 0.8629], ["C", "2i", 0.1078, 0.8585, 0.8024], ["C", "2i", 0.1355, 0.7257, 0.4629], ["C", "2i", 0.1757, 0.6444, 0.3709], ["C", "2i", 0.1992, 0.8755, 0.4192], ["C", "2i", 0.242, 0.1572, 0.3096], ["C", "2i", 0.2533, 0.2954, 0.2497], ["C", "2i", 0.2861, 0.8407, 0.0422], ["C", "2i", 0.2995, 0.6579, 0.562], ["C", "2i", 0.3088, 0.3202, 0.8578], ["C", "2i", 0.3708, 0.7108, 0.019], ["C", "2i", 0.3703, 0.1904, 0.8346], ["C", "2i", 0.4183, 0.8897, 0.1152], ["H", "2i", 0.0656, 0.2712, 0.5063], ["H", "2i", 0.072, 0.6968, 0.2964], ["H", "2i", 0.1086, 0.4622, 0.1164], ["H", "2i", 0.1137, 0.5396, 0.4021], ["H", "2i", 0.1192, 0.8999, 0.0036], ["H", "2i", 0.1523, 0.3892, 0.8173], ["H", "2i", 0.1852, 0.9285, 0.4891], ["H", "2i", 0.253, 0.919, 0.8186], ["H", "2i", 0.2634, 0.5489, 0.5956], ["H", "2i", 0.2613, 0.7115, 0.6307], ["H", "2i", 0.2597, 0.1554, 0.7776], ["H", "2i", 0.318, 0.5512, 0.9472], ["H", "2i", 0.3776, 0.6336, 0.3438], ["H", "2i", 0.374, 0.1116, 0.3746], ["H", "2i", 0.3556, 0.9904, 0.1327], ["H", "2i", 0.395, 0.8786, 0.3809], ["H", "2i", 0.3954, 0.3561, 0.2687], ["H", "2i", 0.5022, 0.6598, 0.5348], ["O", "2i", 0.024, 0.9461, 0.3364], ["N", "2i", 0.2552, 0.6535, 0.9471], ["N", "2i", 0.4324, 0.3699, 0.9284]], "relaxed_in": "r²SCAN+rVV10", "starting_structure": "a measured one from the Crystallography Open Database"}, "ground_state": {"method": "r²SCAN+rVV10", "program": "dft", "energy_above_hull_meV_per_atom": 150, "magnetic_order": "none"}, "notes_on_the_results": {"notes": ["Electrons, whose edge lies at the zone-boundary point k = (0.5, 0, 0): 1.84 mₑ at 9° from a, 4.47 at 15° from b and 220 normal to the ab plane, with a harmonic mean of 3.89. Their density-of-states mass, with all bands and valleys, is 4.03 mₑ. At the edge's own wavevector, the next band lies 0.28 eV higher. Among the states within 0.1 eV of the edge, that vertical distance falls to about 0.06 eV.", "Holes, whose edge lies at the zone-boundary point k = (0.5, 0.5, 0.5): 5.44 mₑ at 4° from the normal to the bc plane, 13.8 at 2° from b and 420 normal to the ab plane, with a harmonic mean of 11.6. Their density-of-states mass, with all bands and valleys, is 7.63 mₑ. At the edge's own wavevector, the next band lies 0.09 eV lower. Among the states within 0.1 eV of the edge, that vertical distance falls to about 0.04 eV."], "on_the_method": {"known_error": "We have no test on crystals of molecules or on bands as narrow as its electrons' and holes', whose masses depend strongly on the functional, and whose real carriers often hop as small polarons."}}, "run_times": {"this_property": ["r²SCAN+rVV10 single point with band energies, 4 runs (72 atoms, 16 k-points): from 21 s (bands at 214 k-points) to 57 s (bands at 320 k-points) on 16 vCPUs, summing to 2.8 min.", "BoltzTraP2, band interpolation and Boltzmann transport (72 atoms, 5 bands, 228 irreducible k-points): 2 s on 4 vCPUs (AMD EPYC).", "Together these used 45 vCPU-minutes."]}}